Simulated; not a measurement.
{"material": "ZrO2 with Ga on 3.12% of the cation sites and V on 3.12% of the cation sites, stress-free", "wanted": "its permittivity, stiffness and piezoelectric constants", "series": ["ZrO2 with 1 Ga on cation sites and 1 X on cation sites, in a cell of 32 formula units, stress-free: the element X changes", "Fluorite oxides with 1 Ga on cation sites and 1 V on cation sites, in a cell of 32 formula units, stress-free: the host changes", "ZrO2 with 1 X on cation sites and 1 V on cation sites, in a cell of 32 formula units, stress-free: the element X changes", "ZrO2 with n Ga on cation sites and n V on cation sites, in a cell of 32 formula units, stress-free: the number n changes"], "method": "Plane-wave PAW DFT in our DFT code, at 0 K, in a neutral periodic cell of 32 formula units, Zr30GaVO64, with a smooth cutoff centred at 570 eV (510 in HSE06). Structures were searched with the learned potential PET-MAD, and relaxed on the forces of r²SCAN+rVV10. The cations are in one fixed quasi-random arrangement. The search for the tetragonal phase leans against forms in which Hf and Zr lose their eighth bond, so such a form can lie lower. The cell's edges are relaxed and its angles held, but for the monoclinic one. Values in r²SCAN, PBEsol, LDA and HSE06 are each relaxed again in that functional, on its own lattice. Gaps are between the last filled and the first empty level on four k-points that include Γ, after a search for lower electronic states. Optical permittivities and Born charges are by perturbation theory, on k-points that our DFT code refines. The ions' harmonic response, the stiffness and the Berry phases are by finite differences on the k-point (¼, ¼, ¼), and in HSE06 on those four points.", "definitions": "Permittivities are relative and at fixed strain, stiffnesses are at fixed field, and piezoelectric constants are the proper ones. All are those of one domain, with no part from moving walls, hopping defects or a change of phase. Axes 1, 2 and 3 are x, y and z, which lie along or near each cell's a, b and c. In the polar phase a is the long axis, and c points along the polarisation as counted from the fluorite structure. The tetragonal phase has a cell like the fluorite's, and its fourfold axis is that of its largest shift, which is usually a. d33f is along c, with the plane across it clamped. A mean is a third of the trace. The effective polar frequency is that at which one vibration with all the Born charges' strength would give the ions' part of the permittivity. The shifts are means along axis 3, for a field or a strain along it, and linearity is tested only there. Coordinations are Hoppe's effective ones.", "known_errors": ["Mean errors of r²SCAN+rVV10 against measurements at room temperature, with marks that were set beforehand: monoclinic and polar fluorites' static permittivity, 17% on 4 values (mark 25%); bulk yttria-stabilised zirconia's static permittivity, 21% on 4 values (mark 20%) and 44% on 1 change with doping, which misses; doped tetragonal and cubic films' static permittivity, 41% on 6 values (mark 25%), which misses; yttria-stabilised zirconia's optical permittivity, 9% on 1 value (mark 10%).", "For HfO2 and its alloys alone, the sizes were off by these amounts: static permittivity −31 to +145% (8 values).", "For ZrO2 and its alloys alone, the sizes were off by these amounts: static permittivity −11 to +27% (6 values); optical permittivity +9% (1 value).", "Laboratories differ by up to about half on these permittivities. Stiffnesses, piezoelectric constants, strained films and uncompensated vacancies weren't checked against measurements.", "Against denser k-meshes, in one or two doped cells, the semilocal permittivities, stiffnesses and e33 moved by 0.2% at most, and the shears' e by under 2%, but the one k-point splits tetragonal HfO2's two equal principal values by up to 6%.", "In 16 polar cells VASP, along our DFT code's patterns of shifts, differed on average by 2.9% in the ions' part of ε33, 3.7% in e33 and 0.6% in C33.", "In 3 doped hafnias, the standard deviation between two or three quasi-random arrangements was 0 to 2% in the monoclinic phase's mean static permittivity, 1 to 5% in the polar one's, 18 to 39% in the tetragonal one's and 7 to 43% in e33.", "In 5 doped zirconias, the standard deviation between two or three quasi-random arrangements was 0 to 1% in the monoclinic phase's mean static permittivity, 1 to 10% in the polar one's, 2 to 7% in the tetragonal one's and 3 to 32% in e33."], "phases": {"polar orthorhombic (Pca2₁)": {"mean_static_permittivity": {"r²SCAN+rVV10": 28.3, "r²SCAN": 29.1, "PBEsol": 30.2, "LDA": 28.0, "HSE06": 28.0}, "static_permittivity_11_22_33": {"r²SCAN+rVV10": [23.3, 29.9, 31.8], "r²SCAN": [23.0, 31.4, 33.0], "PBEsol": [26.0, 31.7, 32.9], "LDA": [24.5, 29.0, 30.3], "HSE06": [22.0, 30.3, 31.9]}, "mean_optical_permittivity": {"r²SCAN+rVV10": 5.12, "r²SCAN": 5.09, "PBEsol": 5.61, "LDA": 5.61, "HSE06": 4.71}, "e33_C_per_m2": {"r²SCAN+rVV10": -1.88, "r²SCAN": -1.75, "PBEsol": -1.75, "LDA": -1.93, "HSE06": -1.67}, "e31_C_per_m2": {"r²SCAN+rVV10": -2.43, "r²SCAN": -2.65, "PBEsol": -2.39, "LDA": -1.88, "HSE06": -2.72}, "e32_C_per_m2": {"r²SCAN+rVV10": -2.2, "r²SCAN": -2.14, "PBEsol": -2.11, "LDA": -2.05, "HSE06": -2.0}, "e15_C_per_m2": {"r²SCAN+rVV10": -0.43, "r²SCAN": -0.51, "PBEsol": -0.42, "LDA": -0.25, "HSE06": -0.55}, "e24_C_per_m2": {"r²SCAN+rVV10": 0.83, "r²SCAN": 0.82, "PBEsol": 0.87, "LDA": 0.86, "HSE06": 0.71}, "d33_pm_per_V": {"r²SCAN+rVV10": -2.5, "r²SCAN": -2.0, "PBEsol": -2.2, "LDA": -3.1, "HSE06": -1.9}, "d31_pm_per_V": {"r²SCAN+rVV10": -5.9, "r²SCAN": -7.8, "PBEsol": -6.1, "LDA": -3.2, "HSE06": -8.7}, "d32_pm_per_V": {"r²SCAN+rVV10": -3.2, "r²SCAN": -2.8, "PBEsol": -3.1, "LDA": -3.2, "HSE06": -2.1}, "d15_pm_per_V": {"r²SCAN+rVV10": -6.3, "r²SCAN": -8.5, "PBEsol": -6.6, "LDA": -3.3, "HSE06": -9.9}, "d24_pm_per_V": {"r²SCAN+rVV10": 10.8, "r²SCAN": 11.0, "PBEsol": 12.2, "LDA": 11.3, "HSE06": 9.2}, "d33f_pm_per_V": {"r²SCAN+rVV10": -5.05, "r²SCAN": -4.69, "PBEsol": -4.86, "LDA": -5.18, "HSE06": -4.34}, "C11_C22_C33_GPa": {"r²SCAN+rVV10": [311, 370, 373], "r²SCAN": [285, 370, 374], "PBEsol": [304, 357, 359], "LDA": [350, 375, 371], "HSE06": [275, 383, 385]}, "C23_C13_C12_GPa": {"r²SCAN+rVV10": [124, 95, 120], "r²SCAN": [125, 86, 111], "PBEsol": [122, 98, 120], "LDA": [128, 115, 140], "HSE06": [128, 80, 108]}, "C44_C55_C66_GPa": {"r²SCAN+rVV10": [77, 71, 105], "r²SCAN": [75, 62, 98], "PBEsol": [72, 68, 100], "LDA": [77, 78, 111], "HSE06": [77, 58, 96]}, "Hill_bulk_and_shear_moduli_GPa": {"r²SCAN+rVV10": [191, 96], "r²SCAN": [183, 91], "PBEsol": [188, 91], "LDA": [207, 99], "HSE06": [183, 90]}, "gap_eV": {"r²SCAN+rVV10": 2.07, "r²SCAN": 2.15, "PBEsol": 1.78, "LDA": 1.71, "HSE06": 3.52}, "lattice_constants_A": {"r²SCAN+rVV10": [5.288, 5.047, 5.073], "r²SCAN": [5.31, 5.059, 5.087], "PBEsol": [5.271, 5.038, 5.062], "LDA": [5.221, 5.003, 5.022], "HSE06": [5.297, 5.043, 5.073]}, "what_explains_them_in_r²SCAN+rVV10": {"volume_per_cation_site_A3": 33.86, "density_g_per_cm3": 5.949, "by_element": {"Ga": {"coordination": 5.0, "bond_A": 1.99, "bader_charge_e": 2.01, "mean_born_charge_e": 3.66, "shift_against_O_pm_per_MV_per_cm": 0.83, "shift_against_O_pm_per_percent_of_strain": -0.9}, "Zr": {"coordination": 6.5, "bond_A": 2.137, "bader_charge_e": 2.69, "mean_born_charge_e": 5.39, "shift_against_O_pm_per_MV_per_cm": 1.12, "shift_against_O_pm_per_percent_of_strain": -1.33}, "V": {"coordination": 4.8, "bond_A": 1.841, "bader_charge_e": 2.36, "mean_born_charge_e": 5.69, "shift_against_O_pm_per_MV_per_cm": 0.89, "shift_against_O_pm_per_percent_of_strain": -1.08}, "O": {"coordination": 3.2, "bond_A": 2.117, "bader_charge_e": -1.33, "mean_born_charge_e": -2.67}}, "largest_shear_stress_that_the_held_shape_leaves_GPa": 0.8, "anions'_mean_polar_shift_A": 0.248, "effective_polar_frequency_per_cm": 286, "ions'_part_of_the_permittivity_33": {"linear": 26.7, "between fields of ±1 MV/cm": 26.7}, "with_the_ions_clamped": {"e33_C_per_m2": 0.63, "C33_GPa": 430}, "ions'_part_of_e33_C_per_m2": {"linear": -2.51, "between strains of ±0.5%": -2.51}}}, "tetragonal (P4₂/nmc)": {"mean_static_permittivity": {"r²SCAN+rVV10": 42.5, "r²SCAN": 48.0, "PBEsol": 45.5, "LDA": 36.3, "HSE06": 46.2}, "static_permittivity's_principal_values": {"r²SCAN+rVV10": [19.7, 53.0, 54.7], "r²SCAN": [19.4, 60.9, 63.6], "PBEsol": [21.3, 56.1, 59.0], "LDA": [23.2, 40.0, 45.7], "HSE06": [19.8, 56.9, 61.7]}, "mean_optical_permittivity": {"r²SCAN+rVV10": 5.13, "r²SCAN": 5.1, "PBEsol": 5.61, "LDA": 5.63, "HSE06": 4.74}, "Hill_bulk_and_shear_moduli_GPa": {"r²SCAN+rVV10": [190, 61]}, "gap_eV": {"r²SCAN+rVV10": 2.79, "r²SCAN": 2.8, "PBEsol": 2.5, "LDA": 2.49, "HSE06": 4.19}, "lattice_constants_A": {"r²SCAN+rVV10": [5.201, 5.073, 5.078], "r²SCAN": [5.227, 5.084, 5.087], "PBEsol": [5.178, 5.061, 5.068], "LDA": [5.099, 5.023, 5.038], "HSE06": [5.206, 5.067, 5.072]}, "share_of_Hf_and_Zr_with_eight_bonds_of_those_that_vacancies_allow": {"r²SCAN+rVV10": 1.0, "r²SCAN": 0.97, "PBEsol": 1.0, "LDA": 1.0, "HSE06": 0.97}, "what_explains_them_in_r²SCAN+rVV10": {"volume_per_cation_site_A3": 33.49, "density_g_per_cm3": 6.014, "by_element": {"Ga": {"coordination": 4.1, "bond_A": 1.909, "bader_charge_e": 1.99, "mean_born_charge_e": 3.39, "shift_against_O_pm_per_MV_per_cm": 1.45}, "Zr": {"coordination": 6.6, "bond_A": 2.146, "bader_charge_e": 2.7, "mean_born_charge_e": 5.45, "shift_against_O_pm_per_MV_per_cm": 1.99}, "V": {"coordination": 4.0, "bond_A": 1.745, "bader_charge_e": 2.32, "mean_born_charge_e": 4.92, "shift_against_O_pm_per_MV_per_cm": 0.46}, "O": {"coordination": 3.1, "bond_A": 2.113, "bader_charge_e": -1.33, "mean_born_charge_e": -2.69}}, "largest_shear_stress_that_the_held_shape_leaves_GPa": 0.4, "anions'_mean_tetragonal_shift_along_a_b_c_A": [0.28, 0.01, 0.08], "effective_polar_frequency_per_cm": 226, "ions'_part_of_the_permittivity_33": {"linear": 48.0, "between fields of ±1 MV/cm": 48.1}}}, "monoclinic (P2₁/c)": {"mean_static_permittivity": {"r²SCAN+rVV10": 20.7, "r²SCAN": 21.1, "PBEsol": 21.8, "LDA": 21.0, "HSE06": 20.4}, "static_permittivity's_principal_values": {"r²SCAN+rVV10": [16.9, 21.7, 23.6], "r²SCAN": [17.2, 21.9, 24.2], "PBEsol": [17.8, 22.7, 24.9], "LDA": [16.8, 22.1, 24.2], "HSE06": [16.8, 21.0, 23.4]}, "mean_optical_permittivity": {"r²SCAN+rVV10": 4.96, "r²SCAN": 4.92, "PBEsol": 5.41, "LDA": 5.45, "HSE06": 4.56}, "Hill_bulk_and_shear_moduli_GPa": {"r²SCAN+rVV10": [190, 82]}, "gap_eV": {"r²SCAN+rVV10": 2.12, "r²SCAN": 2.18, "PBEsol": 1.82, "LDA": 1.73, "HSE06": 3.52}, "lattice_constants_A": {"r²SCAN+rVV10": [5.333, 5.126, 5.174], "r²SCAN": [5.36, 5.145, 5.173], "PBEsol": [5.316, 5.118, 5.169], "LDA": [5.24, 5.069, 5.151], "HSE06": [5.346, 5.138, 5.153]}, "what_explains_them_in_r²SCAN+rVV10": {"angles_deg": [90.0, 90.0, 98.9], "volume_per_cation_site_A3": 34.94, "density_g_per_cm3": 5.764, "by_element": {"Ga": {"coordination": 5.6, "bond_A": 2.012, "bader_charge_e": 2.03, "mean_born_charge_e": 3.7, "shift_against_O_pm_per_MV_per_cm": 0.73}, "Zr": {"coordination": 6.6, "bond_A": 2.135, "bader_charge_e": 2.68, "mean_born_charge_e": 5.32, "shift_against_O_pm_per_MV_per_cm": 0.6}, "V": {"coordination": 4.3, "bond_A": 1.818, "bader_charge_e": 2.36, "mean_born_charge_e": 5.51, "shift_against_O_pm_per_MV_per_cm": 0.76}, "O": {"coordination": 3.3, "bond_A": 2.116, "bader_charge_e": -1.33, "mean_born_charge_e": -2.64}}, "largest_shear_stress_that_the_held_shape_leaves_GPa": 0.5, "effective_polar_frequency_per_cm": 341, "ions'_part_of_the_permittivity_33": {"linear": 16.5, "between fields of ±1 MV/cm": 16.6}}}}, "changes": {"from": "ZrO2, stress-free", "the polar phase's mean static permittivity": {"r²SCAN+rVV10": 3.3, "r²SCAN": 3.3, "PBEsol": 3.8, "LDA": 3.5, "HSE06": 3.2, "methods_agree_on_the_sign": "yes"}, "the polar phase's e33, in C/m²": {"r²SCAN+rVV10": -0.22, "r²SCAN": -0.27, "PBEsol": -0.19, "LDA": -0.15, "HSE06": -0.26, "methods_agree_on_the_sign": "yes"}, "the polar phase's d33 with its plane clamped, in pm/V": {"r²SCAN+rVV10": -0.62, "r²SCAN": -0.79, "PBEsol": -0.57, "LDA": -0.42, "HSE06": -0.78, "methods_agree_on_the_sign": "yes"}, "the tetragonal phase's mean static permittivity": {"r²SCAN+rVV10": -6.2, "r²SCAN": -8.8, "PBEsol": -6.0, "LDA": -3.9, "HSE06": -6.1, "methods_agree_on_the_sign": "yes"}, "the monoclinic phase's mean static permittivity": {"r²SCAN+rVV10": 0.9, "r²SCAN": 1.0, "PBEsol": 1.2, "LDA": 1.5, "HSE06": 1.2, "methods_agree_on_the_sign": "yes"}}, "r²SCAN+rVV10_structure_of_the_polar_phase": {"cell_A": [[10.577, 0.0, 0.0], [0.0, 10.095, 0.0], [0.0, 0.0, 10.146]], "fractional_positions": {"Ga": "0.9774 0.0035 0.9934", "Zr": "0.9842 0.9906 0.4999; 0.0142 0.7626 0.7551; 0.0152 0.7614 0.2456; 0.9819 0.4907 0.9953; 0.9934 0.4915 0.4956; 0.0111 0.2529 0.7464; 0.0150 0.2521 0.2443; 0.7642 0.9882 0.7519; 0.7680 0.9992 0.2447; 0.7402 0.7587 0.0052; 0.7340 0.7634 0.4966; 0.7678 0.4909 0.2521; 0.7304 0.2592 0.9989; 0.7400 0.2623 0.5078; 0.4894 0.9900 0.0002; 0.4859 0.9943 0.5023; 0.5064 0.7541 0.7455; 0.5166 0.7558 0.2507; 0.4818 0.4880 0.0057; 0.4840 0.4947 0.5020; 0.5114 0.2556 0.7546; 0.5183 0.2584 0.2574; 0.2610 0.9905 0.7564; 0.2677 0.9897 0.2503; 0.2345 0.7568 0.0032; 0.2320 0.7579 0.5012; 0.2614 0.4908 0.7514; 0.2632 0.4881 0.2504; 0.2313 0.2501 0.0005; 0.2373 0.2545 0.4997", "V": "0.7807 0.5036 0.7360", "O": "0.8553 0.8423 0.8634; 0.8844 0.8538 0.6187; 0.8626 0.8577 0.3674; 0.8972 0.8663 0.1127; 0.9312 0.5851 0.8111; 0.8162 0.5886 0.5831; 0.9312 0.5945 0.3270; 0.8204 0.5939 0.0763; 0.8429 0.3699 0.8597; 0.8942 0.3602 0.6188; 0.8662 0.3558 0.3716; 0.8859 0.3554 0.1169; 0.9284 0.0908 0.8290; 0.8210 0.0948 0.5812; 0.9329 0.0923 0.3270; 0.8200 0.0957 0.0728; 0.6115 0.8719 0.8743; 0.6344 0.8942 0.6246; 0.6142 0.8922 0.3756; 0.6428 0.8888 0.1256; 0.6899 0.6186 0.8119; 0.5688 0.6610 0.5698; 0.6832 0.6561 0.3248; 0.5716 0.6545 0.0713; 0.5921 0.3696 0.8936; 0.6545 0.3982 0.6491; 0.6178 0.3943 0.3878; 0.6359 0.3916 0.1340; 0.6746 0.1440 0.8318; 0.5706 0.1636 0.5744; 0.6853 0.1592 0.3300; 0.5714 0.1504 0.0856; 0.3601 0.8543 0.8750; 0.3841 0.8575 0.6263; 0.3649 0.8549 0.3762; 0.3956 0.8567 0.1243; 0.4331 0.5897 0.8250; 0.3196 0.5953 0.5774; 0.4324 0.5892 0.3233; 0.3163 0.5900 0.0769; 0.3519 0.3577 0.8761; 0.3909 0.3600 0.6270; 0.3655 0.3574 0.3779; 0.3853 0.3509 0.1282; 0.4299 0.0889 0.8263; 0.3196 0.0915 0.5776; 0.4334 0.0926 0.3281; 0.3206 0.0865 0.0713; 0.1043 0.8974 0.8894; 0.1333 0.8918 0.6315; 0.1133 0.8914 0.3798; 0.1516 0.8745 0.1391; 0.1778 0.6581 0.8249; 0.0669 0.6573 0.5763; 0.1795 0.6518 0.3289; 0.0662 0.6513 0.0722; 0.1036 0.3873 0.8715; 0.1410 0.3907 0.6218; 0.1149 0.3880 0.3715; 0.1348 0.3871 0.1217; 0.1802 0.1582 0.8197; 0.0695 0.1554 0.5726; 0.1837 0.1561 0.3223; 0.0692 0.1433 0.0737"}}, "run_times": ["one phase's search with PET-MAD, and its r²SCAN+rVV10 relaxations in our DFT code, 6 runs (96 atoms): 117 to 504 s each on 8 vCPUs (Intel Xeon).", "r²SCAN+rVV10 relaxations and responses to fields and strains, for 3 phases, in our DFT code (96 atoms): 3,228 s on 16 vCPUs (Intel Xeon).", "the phases relaxed again in r²SCAN, in our DFT code, with steps from PET-MAD (96 atoms): 135 s on 8 vCPUs (Intel Xeon).", "r²SCAN relaxations and responses to fields and strains, for 3 phases, in our DFT code (96 atoms): 2,244 s on 16 vCPUs (Intel Xeon).", "the phases relaxed again in PBEsol, in our DFT code, with steps from PET-MAD (96 atoms): 355 s on 8 vCPUs (Intel Xeon).", "PBEsol relaxations and responses to fields and strains, for 3 phases, in our DFT code (96 atoms): 1,108 s on 16 vCPUs (AMD EPYC).", "the phases relaxed again in LDA, in our DFT code, with steps from PET-MAD (96 atoms): 419 s on 8 vCPUs (Intel Xeon).", "LDA relaxations and responses to fields and strains, for 3 phases, in our DFT code (96 atoms): 1,106 s on 16 vCPUs (AMD EPYC).", "HSE06 relaxations and responses to fields and strains, for 3 phases, in our DFT code (96 atoms): 372 s on one H100."]}